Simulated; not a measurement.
{"solid": "Pd2Al", "about": "A crystal that was calculated as a possible film or rival in conductors' atomic layer deposition. It may be unstable, or no solid at these temperatures. It was relaxed from a database's structure, with no shaking. No other forms were searched, so this needn't be the lowest or the usual one.", "method": "Plane-wave PAW DFT, with no Hubbard U or spin–orbit coupling. rev-vdW-DF2 made the structures, and the other functionals are single points on those. Each energy had a search for lower electronic states, and is extrapolated to no smearing. optB88-vdW is close kin to rev-vdW-DF2, so their agreement shows little, and RPBE has no dispersion, which leaves layered and molecular crystals strained or unbound. Every functional's thermal terms come from rev-vdW-DF2's harmonic phonons (by phonopy), at a fixed volume, with no electronic, magnetic or configurational entropy. Melting, sublimation and other changes of phase are ignored.", "lab_check": "Against 26 measured enthalpies of formation of silicides and aluminides, the mean absolute error was 0.032 eV an atom (5.9% of the mean size) in rev-vdW-DF2, 0.046 (8.6%) in r²SCAN+rVV10, 0.049 (9.1%) in optB88-vdW and 0.026 (4.8%) in RPBE. In rev-vdW-DF2, 226 differences between them of over 0.1 eV an atom (0.29 on average) were 15% off, and 100% had the right sign. So rev-vdW-DF2 met our pass mark (0.07 eV an atom and 15%, with differences under 50% off and 85% right in sign). Other solids weren't checked.", "formation_in_eV_an_atom": {"from": "solid Pd and solid Al", "static_energy": {"rev-vdW-DF2": -0.826, "r²SCAN+rVV10": -0.823, "optB88-vdW": -0.825, "RPBE": -0.806}, "agreement_on_that": "The methods agree on the sign, and range over 0.02 eV an atom, or 2% of their mean.", "enthalpy_at_298_K": {"rev-vdW-DF2": -0.825, "r²SCAN+rVV10": -0.823, "optB88-vdW": -0.824, "RPBE": -0.805}, "free_energy_at_200_°C": {"rev-vdW-DF2": -0.823, "r²SCAN+rVV10": -0.82, "optB88-vdW": -0.822, "RPBE": -0.802}, "free_energy_at_300_°C": {"rev-vdW-DF2": -0.822, "r²SCAN+rVV10": -0.82, "optB88-vdW": -0.821, "RPBE": -0.802}, "free_energy_at_400_°C": {"rev-vdW-DF2": -0.822, "r²SCAN+rVV10": -0.819, "optB88-vdW": -0.82, "RPBE": -0.801}}, "in_rev-vdW-DF2": {"space_group": "Pnma (62)", "volume_in_Å³_an_atom": 14.5, "shortest_distances_in_Å": {"Al–Al": 3.391, "Al–Pd": 2.556, "Pd–Pd": 2.792}, "structure": {"cell": {"a_Å": 5.45, "b_Å": 4.082, "c_Å": 7.82, "alpha": 90.0, "beta": 90.0, "gamma": 90.0}, "fractional_positions": "Al 0.3027 0.7500 0.3948; Al 0.6973 0.2500 0.6052; Al 0.8027 0.7500 0.1052; Al 0.1973 0.2500 0.8948; Pd 0.9589 0.7500 0.7889; Pd 0.0411 0.2500 0.2111; Pd 0.4589 0.7500 0.7111; Pd 0.5411 0.2500 0.2889; Pd 0.8346 0.7500 0.4332; Pd 0.1654 0.2500 0.5668; Pd 0.3346 0.7500 0.0668; Pd 0.6654 0.2500 0.9332"}, "phonons": {"atoms_in_the_supercell": 48, "highest_in_cm⁻¹_with_no_LO–TO_splitting": 312, "zero_point_energy_in_eV_an_atom": 0.032, "entropy_at_298_K_in_J/K_a_mole_of_formula_units": 98.9}}, "doubts": ["All four functionals make solid Pd a weak ferromagnet, which the real metal isn't. The energies of formation count from that state."], "run_times": ["rev-vdW-DF2 relaxation of a crystal (12 atoms): 18 s on 16 vCPUs (AMD EPYC).", "rev-vdW-DF2 single point, with a search for lower electronic states (12 atoms): 44 s on 16 vCPUs (Intel Xeon).", "r²SCAN+rVV10 single point, with a search for lower electronic states (12 atoms): 71 s on 16 vCPUs (Intel Xeon).", "optB88-vdW single point, with a search for lower electronic states (12 atoms): 25 s on 16 vCPUs (AMD EPYC).", "RPBE single point, with a search for lower electronic states (12 atoms): 24 s on 16 vCPUs (AMD EPYC).", "rev-vdW-DF2 forces for phonopy's finite displacements, in the DFT code (48 atoms): 129 s on 16 vCPUs (AMD EPYC)."]}